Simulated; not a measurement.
{"pair": "Rh–La", "atomic_numbers": [45, 57], "series": ["Short-range repulsion between Rh and another atom", "Short-range repulsion between La and another atom"], "about": "The energy of two neutral atoms as they're pushed together, over that of the separate atoms in the same method. It sets how an ion scatters and slows in plasma etching, sputtering and implantation. Each value is that of the lowest electronic state found with the nuclei at rest. A real collision can be too fast to stay in that state, and can eject electrons, and in a solid the neighbours change the last few eV.", "method": "All-electron calculations in PySCF, spin-unrestricted, with scalar relativity (spin-free X2C), Gaussian nuclei, density fitting and no spin–orbit coupling. The basis is Dyall's uncontracted all-electron triple-zeta one, to which we added even-tempered diffuse functions, and d and f functions in its gaps. It has no counterpoise correction. Of the functionals, r²SCAN is the main one, and only ωB97M-V has a term for dispersion.", "search": "At each distance r²SCAN searched the spins and the numbers of filled σ, π, δ and φ orbitals, in the like double-zeta basis, with real orbitals and the symmetry C2v. It moved one electron at a time, tried the neighbouring distances' configurations and orbitals, and tried opposite spins on the two atoms. The other methods ranked up to twelve of its configurations within 2 eV of its lowest, in that basis. Its own lowest few and each of theirs were then run in the triple-zeta basis, where each method gives its lowest. They all start from r²SCAN's orbitals, so they can miss a state that it puts higher or lacks, as where Hartree–Fock would part the two spins further, or slide into another of the same symmetry. No solution's stability was tested, so one may be a saddle point, and too high. For each free atom, up to eight within 2 eV were run in every method. A d-block atom was also run from every high-spin filling of its s and d orbitals, and of their hybrids. Under about 100 eV, Hartree–Fock then made a like search of its own for the pair, and gives the lower of its two results. MP2 and CCSD(T) weren't run on that search's states.", "correlated_methods": "CCSD(T) is unrestricted MP2 in the triple-zeta basis, plus the difference between CCSD(T) and MP2 in the double-zeta one, without its highest empty orbitals. For the pair it's the lowest over the configurations that are lowest in r²SCAN, ωB97M-V or MP2. A run with an amplitude over 0.6 has broken down, and isn't counted, for the pair or for an atom. CCSD(T) also needs the same Hartree–Fock determinant in both bases. So under 100 eV it isn't given where a jump in the difference between their MP2 correlation energies suggests otherwise, as at about 0.2% of points. MP2 and CCSD(T) correlate the outer 26 of the 102 electrons, and are given only at distances where a gap still lies between those and the rest. In MP2 tests of four heavy pairs that freeze shallow shells, that raised the repulsion by up to 4% at 20 to 110 eV, and by up to 16% at a few eV.", "formulas": "ZBL, Kr–C and Molière aren't calculations of this pair. They're the general screened Coulomb formulas that simulators of sputtering and implantation use, with the last two on Firsov's screening length, as in SDTrimSP's manual (Mutzke et al., report IPP 2019-02).", "numerical_checks": "A sample of 89 pairs was searched again, about twice as widely. Atoms with open d shells are the hardest to search, and there is one such atom in 39 of those pairs, and two in 14. Of the sample's 1845 distances, the second search was over 0.05 eV lower at 5 (at worst by 0.08 eV, for Mg–La at 2.2 Å, or 4% of its energy of 2.11 eV), and the first at 4 (at worst by 0.12 eV, for Br–Zr at 2 Å, or 7.1% of its energy of -1.67 eV). At 24 test geometries of 12 pairs, a much finer grid, exact integrals on the same density, and dropping fewer nearly dependent functions each moved r²SCAN's repulsion by at most 0.004 eV, and at most 0.7%.", "lab_check": "This sort of pair hasn't been checked against measurements, which we have only for pairs of noble gases. Pairs of noble gases missed our check against 26 curves of 14 pairs, which were fitted to the scattering of fast beams between 1954 and 1974, and mostly come from one review (Leonas, Sov. Phys. Usp. 15, 266 (1973)). At the middles of those curves, from 0.4 to 78 eV, r²SCAN's closest approach is off by a mean 5.4% (the mark was 5%, the signed mean is +3.7% and the worst 13%), CCSD(T)'s by 5.4% and the ZBL formula's by 9.7%. In its changes between pairs, of a mean 0.61 Å, r²SCAN is off by 21% (the mark was a third), with the right sign in 219 of the 222 over 0.1 Å.", "doubts": ["CCSD(T) puts the free La atom's configuration that is lowest in r²SCAN 0.4 eV over another. So the two methods' curves end in unlike atoms, and r²SCAN's last few eV are less sure, as are the formulas' errors against them.", "Some of these results are doubtful; see the notes after them."], "free_atoms_in_r²SCAN": {"Rh": {"spin": 3, "highest_filled_level_eV": -4.94, "spin_in_other_methods": {"LDA": 1}}, "La": {"spin": 3, "highest_filled_level_eV": -2.94, "spin_in_other_methods": {"LDA": 1, "PBE0": 1, "ωB97M-V": 1, "MP2": 1, "CCSD(T)": 1}}}, "energies_eV": [{"distance_Å": 0.35, "r²SCAN": 9251.7, "LDA": 9226.7, "PBE0": 9246.7, "ωB97M-V": 9251.6, "Hartree–Fock": 9267.8, "ZBL": 9778.7, "Kr–C": 8998.9, "Molière": 10186.5}, {"distance_Å": 0.4, "r²SCAN": 6414.4, "LDA": 6394.2, "PBE0": 6411.5, "ωB97M-V": 6415.4, "Hartree–Fock": 6431.3, "ZBL": 6740.5, "Kr–C": 6158.1, "Molière": 7290.5}, {"distance_Å": 0.45, "r²SCAN": 4624.0, "LDA": 4605.8, "PBE0": 4622.3, "ωB97M-V": 4625.6, "Hartree–Fock": 4644.1, "ZBL": 4777.5, "Kr–C": 4327.4, "Molière": 5329.3}, {"distance_Å": 0.5, "r²SCAN": 3408.6, "LDA": 3392.0, "PBE0": 3407.4, "ωB97M-V": 3410.6, "Hartree–Fock": 3430.4, "ZBL": 3463.6, "Kr–C": 3108.5, "Molière": 3956.8}, {"distance_Å": 0.6, "r²SCAN": 1902.8, "LDA": 1889.2, "PBE0": 1902.4, "ωB97M-V": 1905.1, "Hartree–Fock": 1924.4, "MP2": 1910.2, "CCSD(T)": 1913.8, "ZBL": 1918.6, "Kr–C": 1690.2, "Molière": 2254.4}, {"distance_Å": 0.7, "r²SCAN": 1095.9, "LDA": 1085.1, "PBE0": 1096.3, "ωB97M-V": 1098.4, "Hartree–Fock": 1113.6, "MP2": 1100.5, "CCSD(T)": 1104.6, "ZBL": 1120.3, "Kr–C": 969.2, "Molière": 1324.4}, {"distance_Å": 0.8, "r²SCAN": 669.3, "LDA": 660.5, "PBE0": 669.9, "ωB97M-V": 671.5, "Hartree–Fock": 685.5, "MP2": 673.3, "CCSD(T)": 677.1, "ZBL": 680.3, "Kr–C": 577.5, "Molière": 795.0}, {"distance_Å": 0.9, "r²SCAN": 415.8, "LDA": 408.2, "PBE0": 416.1, "ωB97M-V": 417.4, "Hartree–Fock": 430.6, "MP2": 418.4, "CCSD(T)": 421.6, "ZBL": 426.1, "Kr–C": 353.8, "Molière": 484.9}, {"distance_Å": 1.0, "r²SCAN": 253.4, "LDA": 247.3, "PBE0": 253.7, "ωB97M-V": 254.6, "Hartree–Fock": 266.1, "MP2": 254.8, "CCSD(T)": 257.9, "ZBL": 274.0, "Kr–C": 221.3, "Molière": 299.5}, {"distance_Å": 1.1, "r²SCAN": 152.6, "LDA": 147.7, "PBE0": 153.0, "ωB97M-V": 153.5, "Hartree–Fock": 163.0, "MP2": 153.7, "CCSD(T)": 156.1, "ZBL": 180.2, "Kr–C": 140.5, "Molière": 186.8}, {"distance_Å": 1.2, "r²SCAN": 90.93, "LDA": 86.9, "PBE0": 91.34, "ωB97M-V": 91.65, "Hartree–Fock": 99.7, "MP2": 91.6, "CCSD(T)": 93.69, "ZBL": 120.9, "Kr–C": 90.32, "Molière": 117.5}, {"distance_Å": 1.3, "r²SCAN": 53.14, "LDA": 49.63, "PBE0": 53.54, "ωB97M-V": 53.74, "Hartree–Fock": 60.77, "MP2": 53.32, "CCSD(T)": 55.29, "ZBL": 82.67, "Kr–C": 58.58, "Molière": 74.44}, {"distance_Å": 1.4, "r²SCAN": 29.74, "LDA": 26.56, "PBE0": 30.13, "ωB97M-V": 30.29, "Hartree–Fock": 36.62, "MP2": 29.46, "CCSD(T)": 31.42, "ZBL": 57.47, "Kr–C": 38.28, "Molière": 47.44}, {"distance_Å": 1.5, "r²SCAN": 15.12, "LDA": 12.17, "PBE0": 15.51, "ωB97M-V": 15.67, "Hartree–Fock": 21.51, "MP2": 14.95, "CCSD(T)": 16.54, "ZBL": 40.57, "Kr–C": 25.16, "Molière": 30.38}, {"distance_Å": 1.6, "r²SCAN": 5.99, "LDA": 3.2, "PBE0": 6.396, "ωB97M-V": 6.568, "Hartree–Fock": 12.08, "MP2": 5.468, "CCSD(T)": 7.13, "ZBL": 29.04, "Kr–C": 16.62, "Molière": 19.55}, {"distance_Å": 1.8, "r²SCAN": -2.959, "LDA": -5.53, "PBE0": -2.505, "ωB97M-V": -2.288, "Hartree–Fock": 2.935, "MP2": -4.004, "CCSD(T)": -2.219, "ZBL": 15.42, "Kr–C": 7.346, "Molière": 8.183}, {"distance_Å": 2.0, "r²SCAN": -5.717, "LDA": -8.161, "PBE0": -5.237, "ωB97M-V": -4.998, "Hartree–Fock": 0.225, "MP2": -7.159, "CCSD(T)": -5.289, "ZBL": 8.509, "Kr–C": 3.289, "Molière": 3.468}], "closest_approach": {"about": "The turning point of a head-on collision with that energy in the centre-of-mass frame, by interpolating each method's energies.", "values": [{"energy_eV": 1, "distance_Å": {"r²SCAN": 1.684, "LDA": 1.635, "PBE0": 1.694, "ωB97M-V": 1.698, "Hartree–Fock": 1.898, "MP2": 1.67, "CCSD(T)": 1.705, "ZBL": 2.799, "Kr–C": 2.301, "Molière": 2.294}, "formulas'_errors_in_%_of_r²SCAN's_distance": {"ZBL": 66.2, "Kr–C": 36.6, "Molière": 36.2}, "of_the_methods_but_Hartree–Fock": {"spread_in_%_of_r²SCAN's_distance": 4.1, "against_ZBL": "all stop the atoms closer together"}}, {"energy_eV": 3, "distance_Å": {"r²SCAN": 1.647, "LDA": 1.603, "PBE0": 1.654, "ωB97M-V": 1.657, "Hartree–Fock": 1.798, "MP2": 1.636, "CCSD(T)": 1.665, "ZBL": 2.376, "Kr–C": 2.023, "Molière": 2.034}, "formulas'_errors_in_%_of_r²SCAN's_distance": {"ZBL": 44.3, "Kr–C": 22.8, "Molière": 23.5}, "of_the_methods_but_Hartree–Fock": {"spread_in_%_of_r²SCAN's_distance": 3.7, "against_ZBL": "all stop the atoms closer together"}}, {"energy_eV": 10, "distance_Å": {"r²SCAN": 1.55, "LDA": 1.52, "PBE0": 1.554, "ωB97M-V": 1.556, "Hartree–Fock": 1.63, "MP2": 1.546, "CCSD(T)": 1.564, "ZBL": 1.945, "Kr–C": 1.724, "Molière": 1.754}, "formulas'_errors_in_%_of_r²SCAN's_distance": {"ZBL": 25.5, "Kr–C": 11.2, "Molière": 13.2}, "of_the_methods_but_Hartree–Fock": {"spread_in_%_of_r²SCAN's_distance": 2.8, "against_ZBL": "all stop the atoms closer together"}}, {"energy_eV": 30, "distance_Å": {"r²SCAN": 1.399, "LDA": 1.382, "PBE0": 1.401, "ωB97M-V": 1.402, "Hartree–Fock": 1.438, "MP2": 1.397, "CCSD(T)": 1.408, "ZBL": 1.59, "Kr–C": 1.458, "Molière": 1.503}, "formulas'_errors_in_%_of_r²SCAN's_distance": {"ZBL": 13.7, "Kr–C": 4.2, "Molière": 7.5}, "of_the_methods_but_Hartree–Fock": {"spread_in_%_of_r²SCAN's_distance": 1.9, "against_ZBL": "all stop the atoms closer together"}}, {"energy_eV": 100, "distance_Å": {"r²SCAN": 1.182, "LDA": 1.174, "PBE0": 1.183, "ωB97M-V": 1.183, "Hartree–Fock": 1.199, "MP2": 1.183, "CCSD(T)": 1.187, "ZBL": 1.249, "Kr–C": 1.177, "Molière": 1.235}, "formulas'_errors_in_%_of_r²SCAN's_distance": {"ZBL": 5.7, "Kr–C": -0.4, "Molière": 4.5}, "of_the_methods_but_Hartree–Fock": {"spread_in_%_of_r²SCAN's_distance": 1.1, "against_ZBL": "all stop the atoms closer together"}}, {"energy_eV": 300, "distance_Å": {"r²SCAN": 0.966, "LDA": 0.962, "PBE0": 0.966, "ωB97M-V": 0.967, "Hartree–Fock": 0.975, "MP2": 0.967, "CCSD(T)": 0.969, "ZBL": 0.979, "Kr–C": 0.935, "Molière": 1.0}, "formulas'_errors_in_%_of_r²SCAN's_distance": {"ZBL": 1.3, "Kr–C": -3.3, "Molière": 3.5}, "of_the_methods_but_Hartree–Fock": {"spread_in_%_of_r²SCAN's_distance": 0.8, "against_ZBL": "all stop the atoms closer together"}}, {"energy_eV": 1000, "distance_Å": {"r²SCAN": 0.718, "LDA": 0.716, "PBE0": 0.718, "ωB97M-V": 0.718, "Hartree–Fock": 0.721, "MP2": 0.719, "CCSD(T)": 0.72, "ZBL": 0.722, "Kr–C": 0.694, "Molière": 0.755}, "formulas'_errors_in_%_of_r²SCAN's_distance": {"ZBL": 0.6, "Kr–C": -3.3, "Molière": 5.1}, "of_the_methods_but_Hartree–Fock": {"spread_in_%_of_r²SCAN's_distance": 0.5, "against_ZBL": "all stop the atoms closer together"}}, {"energy_eV": 3000, "distance_Å": {"r²SCAN": 0.521, "LDA": 0.52, "PBE0": 0.521, "ωB97M-V": 0.521, "Hartree–Fock": 0.523, "ZBL": 0.523, "Kr–C": 0.506, "Molière": 0.548}, "formulas'_errors_in_%_of_r²SCAN's_distance": {"ZBL": 0.4, "Kr–C": -3.0, "Molière": 5.2}, "of_the_methods_but_Hartree–Fock": {"spread_in_%_of_r²SCAN's_distance": 0.2, "against_ZBL": "all stop the atoms closer together"}}]}, "momentum_transfer_cross_section": {"about": "The classical scattering integral of 1 − cos θ over the impact area, at that energy in the centre-of-mass frame, by our own quadrature. A calculated curve counts only where it's positive, so the pair's attraction is left out. The nuclear stopping is the energy that the moving atom loses to one at rest, integrated over the impact area, and so is that area times half its loss in a head-on collision. It's for the elements' mean masses, and leaves out electronic stopping.", "values": [{"energy_eV": 100, "area_Å²": {"r²SCAN": 4.93, "LDA": 4.86, "PBE0": 4.94, "ωB97M-V": 4.95, "Hartree–Fock": 5.08, "MP2": 4.94, "CCSD(T)": 4.98, "ZBL": 5.66, "Kr–C": 4.95, "Molière": 5.38}, "formulas'_errors_in_%_of_r²SCAN's_area": {"ZBL": 14.6, "Kr–C": 0.3, "Molière": 9.1}, "nuclear_stopping": {"Rh on La": {"energy_in_the_laboratory_eV": 174, "eV_Å²": {"r²SCAN": 420.0, "ZBL": 481.0}}, "La on Rh": {"energy_in_the_laboratory_eV": 235, "eV_Å²": {"r²SCAN": 567.0, "ZBL": 650.0}}}}, {"energy_eV": 300, "area_Å²": {"r²SCAN": 3.39, "LDA": 3.36, "PBE0": 3.4, "ωB97M-V": 3.4, "Hartree–Fock": 3.45, "MP2": 3.4, "CCSD(T)": 3.42, "ZBL": 3.54, "Kr–C": 3.21, "Molière": 3.62}, "formulas'_errors_in_%_of_r²SCAN's_area": {"ZBL": 4.3, "Kr–C": -5.4, "Molière": 6.6}, "nuclear_stopping": {"Rh on La": {"energy_in_the_laboratory_eV": 522, "eV_Å²": {"r²SCAN": 867.0, "ZBL": 904.0}}, "La on Rh": {"energy_in_the_laboratory_eV": 705, "eV_Å²": {"r²SCAN": 1170.0, "ZBL": 1220.0}}}}, {"energy_eV": 1000, "area_Å²": {"r²SCAN": 1.99, "LDA": 1.98, "PBE0": 1.99, "ωB97M-V": 1.99, "Hartree–Fock": 2.01, "MP2": 1.99, "CCSD(T)": 2.0, "ZBL": 1.99, "Kr–C": 1.83, "Molière": 2.15}, "formulas'_errors_in_%_of_r²SCAN's_area": {"ZBL": 0.0, "Kr–C": -7.8, "Molière": 8.0}, "nuclear_stopping": {"Rh on La": {"energy_in_the_laboratory_eV": 1741, "eV_Å²": {"r²SCAN": 1690.0, "ZBL": 1690.0}}, "La on Rh": {"energy_in_the_laboratory_eV": 2350, "eV_Å²": {"r²SCAN": 2280.0, "ZBL": 2280.0}}}}, {"energy_eV": 3000, "area_Å²": {"r²SCAN": 1.08, "LDA": 1.08, "PBE0": 1.08, "ωB97M-V": 1.08, "Hartree–Fock": 1.09, "ZBL": 1.09, "Kr–C": 1.01, "Molière": 1.2}, "formulas'_errors_in_%_of_r²SCAN's_area": {"ZBL": 0.1, "Kr–C": -6.9, "Molière": 10.5}, "nuclear_stopping": {"Rh on La": {"energy_in_the_laboratory_eV": 5222, "eV_Å²": {"r²SCAN": 2770.0, "ZBL": 2770.0}}, "La on Rh": {"energy_in_the_laboratory_eV": 7050, "eV_Å²": {"r²SCAN": 3740.0, "ZBL": 3740.0}}}}]}, "electronic_states": {"about": "In r²SCAN. The screening is the energy as a share of the bare nuclei's repulsion. The spin is the excess of electrons with one spin over those with the other, or 2S. Where S² is well over S(S + 1), the determinant mixes several spin states, and its spin needn't be the true ground state's. Other methods' spins are given where their lowest configuration's differs. A dipole is positive if the second atom's end is. The next configuration's energy is over the lowest's, and is given only where one that was run lies within 1 eV. It has to differ in its numbers of σ, π, δ or φ electrons, or of doubly filled orbitals.", "values": [{"distance_Å": 0.35, "screening": 0.0877, "electrons": "38 σ, 40 π, 20 δ, 4 φ", "spin": 0, "S²": 0.0, "highest_filled_level_eV": -4.95, "dipole_D": 1.08, "starts_tried": 4}, {"distance_Å": 0.4, "screening": 0.0695, "electrons": "38 σ, 40 π, 20 δ, 4 φ", "spin": 0, "S²": 0.0, "highest_filled_level_eV": -4.61, "dipole_D": 2.1, "starts_tried": 8}, {"distance_Å": 0.45, "screening": 0.0563, "electrons": "38 σ, 40 π, 20 δ, 4 φ", "spin": 0, "S²": 0.0, "highest_filled_level_eV": -3.91, "dipole_D": 4.14, "next_configuration_eV": 0.66, "starts_tried": 11}, {"distance_Å": 0.5, "screening": 0.0461, "electrons": "37 σ, 41 π, 20 δ, 4 φ", "spin": 2, "S²": 2.0, "highest_filled_level_eV": -4.33, "dipole_D": 1.29, "next_configuration_eV": 0.51, "starts_tried": 15}, {"distance_Å": 0.6, "screening": 0.0309, "electrons": "38 σ, 42 π, 20 δ, 2 φ", "spin": 4, "S²": 6.03, "highest_filled_level_eV": -5.35, "dipole_D": -1.55, "next_configuration_eV": 0.8, "starts_tried": 28}, {"distance_Å": 0.7, "screening": 0.0208, "electrons": "39 σ, 44 π, 19 δ", "spin": 2, "S²": 2.01, "highest_filled_level_eV": -3.68, "dipole_D": 2.49, "spin_in_other_methods": {"ωB97M-V": 4, "Hartree–Fock": 4}, "next_configuration_eV": 0.36, "starts_tried": 31}, {"distance_Å": 0.8, "screening": 0.0145, "electrons": "40 σ, 45 π, 17 δ", "spin": 2, "S²": 2.06, "highest_filled_level_eV": -2.94, "dipole_D": 1.67, "spin_in_other_methods": {"Hartree–Fock": 4}, "next_configuration_eV": 0.41, "starts_tried": 27}, {"distance_Å": 0.9, "screening": 0.0101, "electrons": "42 σ, 44 π, 16 δ", "spin": 0, "S²": 0.0, "highest_filled_level_eV": -2.8, "dipole_D": -2.29, "spin_in_other_methods": {"Hartree–Fock": 2}, "next_configuration_eV": 0.83, "starts_tried": 16}, {"distance_Å": 1.0, "screening": 0.00686, "electrons": "42 σ, 44 π, 16 δ", "spin": 0, "S²": 0.0, "highest_filled_level_eV": -3.3, "dipole_D": 1.37, "starts_tried": 14}, {"distance_Å": 1.1, "screening": 0.00454, "electrons": "42 σ, 44 π, 16 δ", "spin": 0, "S²": 0.0, "highest_filled_level_eV": -3.33, "dipole_D": 3.58, "starts_tried": 12}, {"distance_Å": 1.2, "screening": 0.00295, "electrons": "42 σ, 44 π, 16 δ", "spin": 0, "S²": 0.0, "highest_filled_level_eV": -3.25, "dipole_D": 4.55, "starts_tried": 28}, {"distance_Å": 1.3, "screening": 0.00187, "electrons": "42 σ, 44 π, 16 δ", "spin": 0, "S²": 0.0, "highest_filled_level_eV": -3.19, "dipole_D": 4.85, "next_configuration_eV": 0.86, "starts_tried": 28}, {"distance_Å": 1.4, "screening": 0.00113, "electrons": "42 σ, 44 π, 16 δ", "spin": 0, "S²": 0.04, "highest_filled_level_eV": -3.13, "dipole_D": 4.64, "next_configuration_eV": 0.74, "starts_tried": 28}, {"distance_Å": 1.5, "screening": 0.000614, "electrons": "42 σ, 44 π, 16 δ", "spin": 0, "S²": 0.17, "highest_filled_level_eV": -3.14, "dipole_D": 3.98, "next_configuration_eV": 0.63, "starts_tried": 28}, {"distance_Å": 1.6, "screening": 0.000259, "electrons": "42 σ, 44 π, 16 δ", "spin": 0, "S²": 0.24, "highest_filled_level_eV": -3.17, "dipole_D": 3.55, "next_configuration_eV": 0.59, "starts_tried": 28}, {"distance_Å": 1.8, "screening": -0.000144, "electrons": "42 σ, 44 π, 16 δ", "spin": 0, "S²": 0.24, "highest_filled_level_eV": -3.31, "dipole_D": 3.36, "next_configuration_eV": 0.63, "starts_tried": 32}, {"distance_Å": 2.0, "screening": -0.00031, "electrons": "42 σ, 44 π, 16 δ", "spin": 0, "S²": 0.11, "highest_filled_level_eV": -3.48, "dipole_D": 3.72, "next_configuration_eV": 0.76, "starts_tried": 32}]}, "convergence_with_the_basis": [{"distance_Å": 0.5, "r²SCAN_eV": {"double_zeta": 3467.0, "triple_zeta": 3408.6, "quadruple_zeta": 3385.2}, "triple_over_quadruple_in_%": 0.7}, {"distance_Å": 1.0, "r²SCAN_eV": {"double_zeta": 260.6, "triple_zeta": 253.4, "quadruple_zeta": 251.7}, "triple_over_quadruple_in_%": 0.6}, {"distance_Å": 1.4, "r²SCAN_eV": {"double_zeta": 30.82, "triple_zeta": 29.74, "quadruple_zeta": 29.36}, "triple_over_quadruple_in_%": 1.3}, {"distance_Å": 1.6, "r²SCAN_eV": {"double_zeta": 6.441, "triple_zeta": 5.99, "quadruple_zeta": 5.778}, "triple_over_quadruple_in_%": 3.7}], "against_VASP": {"about": "How close VASP's PAW files can come. These are other runs than those above: r²SCAN without spin and with Fermi smearing of 0.3 eV, for the pair and its atoms, so that both codes treat spin and occupations alike. The values are free energies. VASP had its PBE-made files, a cubic box of 11 Å and the stated cutoff. Its error is against PySCF with all electrons, and includes those of its frozen cores, its overlapping spheres, its cutoff and its box, and that of PySCF's basis. The box's reached 3.5% in tests with Cs, at 3 eV. VASP's error is given as a percentage only where the all-electron repulsion is over 3 eV. A null is a run that didn't converge or finish, as VASP's may not where its spheres overlap far.", "values": [{"distance_Å": 1.1, "all_electrons_eV": 152.5, "VASP_eV": {"Rh and La_s at 400 eV": 106.2, "Rh_pv and La at 400 eV": 135.8, "Rh_sv_GW and La_GW at 900 eV": 153.3}, "error_in_%": {"Rh and La_s at 400 eV": -30.4, "Rh_pv and La at 400 eV": -10.9, "Rh_sv_GW and La_GW at 900 eV": 0.5}}, {"distance_Å": 1.2, "all_electrons_eV": 90.82, "VASP_eV": {"Rh and La_s at 400 eV": 73.19, "Rh_pv and La at 400 eV": 92.67, "Rh_sv_GW and La_GW at 900 eV": 94.07}, "error_in_%": {"Rh and La_s at 400 eV": -19.4, "Rh_pv and La at 400 eV": 2.0, "Rh_sv_GW and La_GW at 900 eV": 3.6}}, {"distance_Å": 1.3, "all_electrons_eV": 52.99, "VASP_eV": {"Rh and La_s at 400 eV": 50.73, "Rh_pv and La at 400 eV": 60.63, "Rh_sv_GW and La_GW at 900 eV": 55.37}, "error_in_%": {"Rh and La_s at 400 eV": -4.3, "Rh_pv and La at 400 eV": 14.4, "Rh_sv_GW and La_GW at 900 eV": 4.5}}, {"distance_Å": 1.4, "all_electrons_eV": 29.57, "VASP_eV": {"Rh and La_s at 400 eV": 34.57, "Rh_pv and La at 400 eV": 36.65, "Rh_sv_GW and La_GW at 900 eV": 30.78}, "error_in_%": {"Rh and La_s at 400 eV": 16.9, "Rh_pv and La at 400 eV": 24.0, "Rh_sv_GW and La_GW at 900 eV": 4.1}}, {"distance_Å": 1.5, "all_electrons_eV": 14.94, "VASP_eV": {"Rh and La_s at 400 eV": 22.16, "Rh_pv and La at 400 eV": 19.68, "Rh_sv_GW and La_GW at 900 eV": 15.39}, "error_in_%": {"Rh and La_s at 400 eV": 48.3, "Rh_pv and La at 400 eV": 31.7, "Rh_sv_GW and La_GW at 900 eV": 3.0}}, {"distance_Å": 1.6, "all_electrons_eV": 5.817, "VASP_eV": {"Rh and La_s at 400 eV": 12.52, "Rh_pv and La at 400 eV": 8.512, "Rh_sv_GW and La_GW at 900 eV": 5.857}, "error_in_%": {"Rh and La_s at 400 eV": 115.2, "Rh_pv and La at 400 eV": 46.3, "Rh_sv_GW and La_GW at 900 eV": 0.7}}, {"distance_Å": 1.8, "all_electrons_eV": -3.112, "VASP_eV": {"Rh and La_s at 400 eV": 0.355, "Rh_pv and La at 400 eV": -2.463, "Rh_sv_GW and La_GW at 900 eV": -3.255}}, {"distance_Å": 2.0, "all_electrons_eV": -5.862, "VASP_eV": {"Rh and La_s at 400 eV": -4.833, "Rh_pv and La at 400 eV": -5.734, "Rh_sv_GW and La_GW at 900 eV": -5.937}}, {"distance_Å": 2.2, "all_electrons_eV": -6.128, "VASP_eV": {"Rh and La_s at 400 eV": -6.009, "Rh_pv and La at 400 eV": -6.099, "Rh_sv_GW and La_GW at 900 eV": -6.15}}, {"distance_Å": 2.4, "all_electrons_eV": -5.508, "VASP_eV": {"Rh and La_s at 400 eV": -5.54, "Rh_pv and La at 400 eV": -5.498, "Rh_sv_GW and La_GW at 900 eV": -5.505}}]}, "notes_on_the_results": {"doubts": ["At 0.8, 1.5, 1.6, 1.8, 2 Å a coupled-cluster amplitude is over 0.25, so one determinant describes the pair poorly, and MP2 and CCSD(T) are less sure there.", "At 1.6, 1.8, 2 Å MP2 is over 1.5 eV and over 10% from CCSD(T), so its second order isn't enough there."]}, "run_times": ["a free atom's levels in PySCF, in r²SCAN and then Hartree–Fock, to choose its frozen core, 2 runs (1 atoms): 23 to 38 s each on 16 vCPUs (AMD EPYC).", "all-electron runs of a free atom in PySCF: a search of its configurations in r²SCAN, and then LDA, PBE0, ωB97M-V, Hartree–Fock, MP2 and CCSD(T), 2 runs (1 atoms): 264 to 1,109 s each on 16 vCPUs (AMD EPYC, Intel Xeon).", "all-electron runs of the pair at each distance in PySCF: a search of its configurations in r²SCAN, and then LDA, PBE0, ωB97M-V, Hartree–Fock, MP2 and CCSD(T) (2 atoms): 12,592 s on 32 vCPUs (Intel Xeon).", "a search of the pair's configurations, in all-electron Hartree–Fock in PySCF (2 atoms): 2,855 s on 32 vCPUs (AMD EPYC).", "all-electron runs of a free atom in PySCF, from each high-spin filling of its s and d orbitals: r²SCAN, LDA, PBE0, ωB97M-V, Hartree–Fock, MP2 and CCSD(T), 2 runs (1 atoms): 146 to 570 s each on 16 vCPUs (AMD EPYC).", "all-electron r²SCAN single points without spin in PySCF, of the pair and its atoms (2 atoms): 232 s on 16 vCPUs (AMD EPYC)."]}